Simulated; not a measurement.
{"formula": "Sr3CoRuO6", "space_group": "C2/c", "property": "effective masses", "method": {"name": "r²SCAN+U without spin–orbit coupling or phonons, as the bare bands' conductivity masses, averaged over each edge's carriers at 300 K", "program": "The DFT code and BoltzTraP2 26.3.1"}, "notes": ["A carrier's mass is the harmonic mean over directions.", "The distance to the next band is the least at one k-point, among the states within 0.1 eV of the edge.", "The masses are averaged over magnetic domains.", "The moments are held in their order, which a real crystal may have lost at 300 K. Another order, even of nearly the same energy, can halve or double a heavy mass.", "Values are capped at 50 mₑ. A heavier mass is only rough, and the interpolation's noise can make it far too light.", "These masses can depend strongly on the U, and with the same U two codes differed by a quarter in one of our tests. Real carriers in such a crystal may hop as small polarons, which are left out.", "The remaining notes are on the crystal's structure and ground state.", "r²SCAN+U can choose the wrong magnetic order, or give one to a crystal that really has none."], "caution": "Some of these results are doubtful; see the notes after them.", "values": {"electron_mass_mₑ": 6.5, "electron_masses_by_direction_mₑ": {"along b": 4.4, "normal to the bc plane": 4.5, "along c": "over 50"}, "electron_density_of_states_mass_mₑ": 7.1, "effective_density_of_conduction_states_at_300_K_per_cm3": 4.7e+20, "distance_to_the_next_conduction_band_of_its_spin_eV": 0.02, "hole_mass_mₑ": 13, "hole_masses_by_direction_mₑ": {"along b": 8.9, "at 2° from the normal to the bc plane": 10, "at 2° from c": "over 50"}, "hole_density_of_states_mass_mₑ": 12, "effective_density_of_valence_states_at_300_K_per_cm3": 1e+21, "distance_to_the_next_valence_band_of_its_spin_eV": 0.0}, "structure": {"cell": {"a": 9.112, "b": 9.638, "c": 6.797, "beta": 92.64}, "sites": [["Sr", "4e", 0, 0.1148, 0.25], ["Sr", "8f", 0.1832, 0.4323, 0.3898], ["Co", "4e", 0, 0.7638, 0.25], ["Ru", "4c", 0.25, 0.25, 0], ["O", "8f", 0.0696, 0.3484, 0.0548], ["O", "8f", 0.1223, 0.0869, 0.9082], ["O", "8f", 0.2144, 0.3141, 0.7143]], "relaxed_in": "r²SCAN+U (U = 2.3 eV on Co)", "starting_structure": "a calculated one from the Materials Project"}, "ground_state": {"method": "r²SCAN+U", "program": "dft", "energy_above_hull_meV_per_atom": 0, "magnetic_order": "antiferromagnetic"}, "notes_on_the_results": {"notes": ["Electrons: 4.43 mₑ along b, 4.51 normal to the bc plane and 75 along c, with a harmonic mean of 6.51. Their density-of-states mass, with all bands and valleys, is 7.10 mₑ. At the edge's own wavevector, the next band of its spin lies 0.14 eV higher. Among the states within 0.1 eV of the edge, that vertical distance falls to about 0.02 eV.", "Holes: 8.94 mₑ along b, 10.3 at 2° from the normal to the bc plane and 73 at 2° from c, with a harmonic mean of 13.5. Their density-of-states mass, with all bands and valleys, is 11.8 mₑ. At the edge's own wavevector, the next band of its spin lies 0.06 eV lower. Among the states within 0.1 eV of the edge, that vertical distance falls to zero.", "The gap of these bands, 0.70 eV, is well under HSE06's, 2.15, but HSE06 can overstate the gaps of such compounds, so either may be the nearer.", "The magnetic cell is twice as large as the crystal's primitive cell. That folds the bands, so the next band can be the same one, brought from another wavevector.", "The remaining notes are on the crystal's structure and ground state.", "The crystal's relaxation began in space group P-1 with 22 atoms in the primitive cell, and ended within 0.03 Å of the higher symmetry of space group C2/c.", "The crystal has moments on Ru, which has no U, and in our tests on such compounds the gap in r²SCAN+U was typically a third of HSE06's.", "The ground state leaves out spin–orbit coupling, which is strong on Ru, and can change or remove the moments, and with them the order and any gap."], "on_the_method": {"known_error": "We have no test on magnets or on bands as narrow as its electrons' and holes', whose masses depend strongly on the functional and the U, and whose real carriers often hop as small polarons."}}, "run_times": {"this_property": ["r²SCAN+U single point with band energies, 5 runs (44 atoms, 64 k-points, spin-polarised): from 44 s (bands at 1 k-point) to 6.3 min (bands at 320 k-points) on 16 vCPUs (AMD EPYC), summing to 18 min.", "BoltzTraP2, band interpolation and Boltzmann transport (44 atoms, 16 bands, 319 irreducible k-points): 5 s on 4 vCPUs (AMD EPYC).", "Together these used 4.8 vCPU-hours."]}}